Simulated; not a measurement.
{"formula": "Li5AlSi2O8", "space_group": "C2", "property": "Bader charges", "method": {"name": "r²SCAN, with Bader's analysis of the density", "program": "our DFT code", "known_error": "In our tests on over 100 crystals, our DFT code's and VASP's mean charges of an element differed by 0.01 e in the median, and by about 0.3 e at most, in perchlorates, where our DFT code's match a calculation with all the electrons."}, "notes": ["A Bader charge is not an oxidation state: in a salt it's usually smaller, and in an alloy it also counts how the atoms share the space.", "Our own script averages the atoms' charges, and gives any maximum of the density on a bond between two like atoms of a non-metal or metalloid to those atoms.", "The remaining notes are on the crystal's structure and ground state.", "The gap in r²SCAN is typically 20 to 30% too narrow, by our tests."], "values": {"mean_charges_e": {"Li": 0.9, "Al": 2.57, "Si": 3.31, "O": -1.71}, "mean_basin_volumes_Å3": {"Li": 3.1, "Al": 3.5, "Si": 2.8, "O": 17.2}}, "structure": {"cell": {"a": 7.199, "b": 7.23, "c": 6.228, "beta": 90.14}, "sites": [["Li", "2a", 0, 0, 0], ["Li", "2a", 0, 0.3551, 0], ["Li", "2b", 0, 0.3668, 0.5], ["Li", "4c", 0.1917, 0.6501, 0.761], ["Al", "2b", 0, 0.9964, 0.5], ["Si", "4c", 0.1757, 0.6673, 0.2468], ["O", "4c", 0.0273, 0.5021, 0.2517], ["O", "4c", 0.0492, 0.8607, 0.2744], ["O", "4c", 0.1862, 0.153, 0.5376], ["O", "4c", 0.2003, 0.1762, 0.9657]], "relaxed_in": "r²SCAN", "starting_structure": "a calculated one from the Materials Project"}, "ground_state": {"method": "r²SCAN", "program": "our DFT code", "energy_above_hull_meV_per_atom": 17, "magnetic_order": "none"}, "run_times": {"this_property": ["Our DFT code, r²SCAN single point with Bader charges (16 atoms, 240 k-points): 10 s on 16 vCPUs (Intel Xeon)."]}}